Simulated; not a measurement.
{"formula": "CuIn5Te8", "space_group": "C2", "property": "band gap under pressure", "method": {"name": "r²SCAN+rVV10, from cells of slightly less and more volume with the shape and atoms relaxed, at 0 K", "program": "dft", "known_error": "In our tests of r²SCAN on nine mostly stiff crystals without moments, the gap's dE/d ln V was on average 1.0 eV from the measured one and its dE/dP 7 meV per GPa, though a soft crystal's error per GPa can be many times that."}, "notes": ["The slopes leave out spin–orbit coupling, which can change them.", "The remaining notes are on the crystal's structure and ground state.", "r²SCAN+rVV10 puts Cu's and Ag's filled d levels too high, so such a compound's gap is typically 0.6 to 1.1 eV too narrow, and can close.", "With spin–orbit coupling a gap in r²SCAN+rVV10 is usually too narrow, so it needn't be nearer the real one than the gap without."], "caution": "Some of these results are doubtful; see the notes after them.", "values": {"gap_slope_with_pressure_meV_per_GPa": 29.1, "gap_slope_with_log_volume_eV": -0.89, "least_direct_gap_slope_with_log_volume_eV": -0.89, "hydrostatic_bulk_modulus_GPa": 30.5}, "structure": {"cell": {"a": 8.762, "b": 12.396, "c": 8.753, "beta": 90.08}, "sites": [["Cu", "2a", 0, 0, 0], ["In", "2a", 0, 0.4883, 0], ["In", "2b", 0, 0.0085, 0.5], ["In", "2b", 0, 0.498, 0.5], ["In", "4c", 0.2384, 0.2486, 0.7585], ["Te", "4c", 0.0242, 0.6371, 0.7525], ["Te", "4c", 0.0275, 0.1271, 0.2319], ["Te", "4c", 0.2306, 0.8715, 0.9768], ["Te", "4c", 0.2476, 0.8598, 0.5271]], "relaxed_in": "r²SCAN+rVV10", "starting_structure": "a calculated one from the Materials Project"}, "ground_state": {"method": "r²SCAN+rVV10", "program": "dft", "energy_above_hull_meV_per_atom": 0, "band_gap_eV": 0.54, "band_gap_with_spin_orbit_eV": 0.41, "magnetic_order": "none"}, "notes_on_the_results": {"notes": ["With 2% less and more volume (steps of 0.02 in ln V), and the shape and atoms relaxed, the pressure changes by +0.64 and −0.58 GPa, which is a bulk modulus of 30.5 GPa. Each 1% of volume changes a by 0.31%, b by 0.37% and c by 0.32%, and the angles too.", "The r²SCAN+rVV10 gap changes by +17 meV when squeezed and by −19 meV when stretched, so dE/d ln V is −0.89 eV and dE/dP is 29.1 meV per GPa.", "The gap stays direct, so the least direct gap has nearly the same slope.", "A slope of under 1 eV in the volume is within the method's error, so even its sign is unsure.", "The remaining notes are on the crystal's structure and ground state.", "Only estimates put some other structures of this formula higher, so one may still be lower. They rest partly on a stored DFT result in the DFT code's r²SCAN, shifted by a fit to the scale of the DFT code's r²SCAN+rVV10, and partly on a structure that a learned potential relaxed, and DFT didn't."]}, "run_times": {"this_property": ["r²SCAN+rVV10 relaxation in a fixed cell, 9 runs (14 atoms, 72 k-points): from 28 s (3 steps) to 49 s (5 steps) on 16 vCPUs (AMD EPYC), summing to 5.5 min.", "r²SCAN+rVV10 single point with band energies, 3 runs (14 atoms, 48 k-points, bands at 50 k-points): 18 to 25 s each on 16 vCPUs (AMD EPYC), summing to 62 s.", "Together these used 1.7 vCPU-hours."]}}